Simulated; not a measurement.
{"formula": "Mg2ZnIn", "space_group": "P4/mmm", "property": "orbital make-up of the electronic states", "method": {"name": "r²SCAN, with Löwdin's projections of the states", "program": "our DFT code", "known_error": "In our tests on 61 crystals, our DFT code and VASP agreed within 0.05 eV on a centre and 1 point on a share nine times in ten, but another choice of orbitals often changes a share by 10 to 60% of itself, and typically moves a centre by 0.1 eV, or by 0.3 for an early metal's d and 0.7 for a metal's p."}, "notes": ["Our DFT code projects the states on free atoms' orbitals, made orthogonal by Löwdin's method, and our own script averages over energy, so counts and shares are approximate.", "A shell's centre is the mean energy of the middle 80% of its filled states, over all its element's atoms, and its marks are the means around their 10% and 90% points. Its count includes its share of the bonds, so a formally empty shell has one too.", "In our tests against measurement (in arXiv:1505.05245 and arXiv:2007.11150), r²SCAN put the d states of Zn and Cd 1.6 to 3.2 eV too high.", "Energies are from the Fermi level, and states are counted down to −17 eV. A shell may have gaps between its marks, so its centre is a mean and needn't be a level. Weight in a distant band can pull a mark far out, and the centre too.", "Densities of states are of both spins, and are converged to about 5%, except beside narrow peaks and in dips. Those at the Fermi level are averaged over about 0.1 eV, so beside a steep edge they take in its tail.", "These states are calculated without spin–orbit coupling, which would split In 5p."], "caution": "Some of these results are doubtful; see the notes after them.", "values": {"filled_shells": {"Zn 3d": {"electrons_per_atom": 10.0, "centre_eV": -7.67, "lower_mark_eV": -7.8, "upper_mark_eV": -7.5}, "In 5s": {"electrons_per_atom": 1.4, "centre_eV": -5.47, "lower_mark_eV": -8.6, "upper_mark_eV": -1.5}, "In 5p": {"electrons_per_atom": 2.8, "centre_eV": -3.12, "lower_mark_eV": -6.9, "upper_mark_eV": -0.7}}, "states_at_the_fermi_level_per_eV_per_atom": 0.34, "mean_states_per_eV_per_atom_in_ranges_from_the_fermi_level": {"−1.5 to 0 eV": 0.33, "−0.3 to 0 eV": 0.34, "0 to 0.3 eV": 0.36, "0 to 1.5 eV": 0.35}, "shares_at_the_fermi_level_percent": {"In 5p": 29, "In 5s": 7, "the rest": 64}, "states_at_the_fermi_level_per_eV_per_atom_of_its_element": {"Zn 3d": 0.006, "In 5s": 0.095, "In 5p": 0.4}}, "structure": {"cell": {"a": 3.167, "c": 8.028}, "sites": [["Mg", "2g", 0, 0, 0.2175], ["Zn", "1c", 0.5, 0.5, 0], ["In", "1d", 0.5, 0.5, 0.5]], "relaxed_in": "r²SCAN", "starting_structure": "a calculated one from the Alexandria database"}, "ground_state": {"method": "r²SCAN", "program": "our DFT code", "energy_above_hull_meV_per_atom": 55, "magnetic_order": "none"}, "notes_on_the_results": {"notes": ["Within 1.5 eV of the Fermi level the density of states, per eV and atom and averaged over about 0.1 eV, is highest (0.39) at +0.35 eV. Within 1.5 eV of the Fermi level it is lowest (0.31) at −0.40 eV.", "The rest of the states lies in shells that aren't named, such as most elements' outer s, or in no orbital, as between the atoms. At the Fermi level it is so large that the named shells are a poor description. Most metals' empty p shells aren't projected on, so their neighbours' counts and shares take in part of that weight."]}, "run_times": {"this_property": ["Our DFT code, r²SCAN single point with density of states (4 atoms, 605 k-points, 3,528-point k-mesh for the density of states): 18 s on 4 vCPUs (AMD EPYC)."]}}